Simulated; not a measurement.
{"formula": "Ba5AgGa2", "space_group": "I4/mcm", "property": "relaxed structure and formation energy", "method": {"name": "r²SCAN", "program": "dft", "known_error": "On alloys and other crystals with few anions or none in our tests, it missed measured formation enthalpies by 0.05 eV per atom and volumes by 1.5% on average. Its competing phases and elements may have used any of our builds. Put on one zero, their energies agreed within 0.13 meV per atom in nine of ten, but about one magnetic run in fifty ended in another state."}, "notes": ["A learned potential took the relaxation's first steps, and DFT finished it. No distortion of lower symmetry was looked for, except any that an order of spins or orbitals brings, so the crystal may be unstable against one.", "In our tests the cohesive energies of 22 transition metals missed by 0.4 eV per atom on average, and a compound carries its elements' errors in proportion.", "The states at the Fermi level are averaged over about 0.1 eV.", "A label such as Ba1 counts that element's sites, in the structure's order."], "structure": {"cell": {"a": 8.587, "c": 17.759}, "sites": [["Ba", "4c", 0, 0, 0], ["Ba", "16l", 0.174, 0.674, 0.1417], ["Ag", "4a", 0, 0, 0.25], ["Ga", "8h", 0.3956, 0.8956, 0]], "relaxed_in": "r²SCAN", "before_relaxation": {"source": "a calculated one from the Alexandria database", "space_group": "I4/mcm", "cell": {"a": 8.62, "c": 17.862}, "sites": [["Ba", "4c", 0, 0, 0], ["Ba", "16l", 0.1738, 0.6738, 0.1429], ["Ag", "4a", 0, 0, 0.25], ["Ga", "8h", 0.3937, 0.8937, 0]]}}, "values": {"formation_energy_eV_per_atom": null, "cohesive_energy_eV_per_atom": 2.63, "band_gap_eV": 0.0, "states_at_fermi_level_per_eV_per_atom": 0.83, "unenhanced_sommerfeld_coefficient_mJ_per_K2_per_mol_of_atoms": 1.96, "density_g_per_cm3": 4.74, "volume_Å3_per_atom": 40.92, "magnetic_order": "antiferromagnetic", "kind_of_order_is_decided_in_this_method": true, "net_moment_μB_per_formula_unit": 0.0, "dimensions_of_bonding": 3, "is_polar": false, "nearest_neighbours_Å": {"Ga–Ga": 2.54, "Ba–Ga": 3.51, "Ba–Ag": 3.71}, "neighbours": {"Ba1": "4 Ga at 3.51 Å, 8 Ba at 4.05 Å and 2 Ag at 4.44 Å", "Ba2": "3 Ga (2 at 3.52 and 1 at 3.68 Å), 2 Ag at 3.71 Å and 8 Ba at 4.05 to 4.49 Å", "Ag": "10 Ba (8 at 3.71 and 2 at 4.44 Å)", "Ga": "1 Ga at 2.54 Å and 8 Ba (2 at 3.51, 4 at 3.52 and 2 at 3.68 Å)"}, "energy_above_hull_meV_per_atom": null}, "notes_on_the_results": {"notes": ["The energy above the hull has no value, since the competing phases weren't searched for spins that no one atom holds, which could lower them too. Nor were the elements, so the formation energy, which such spins could change by much of its size, has no value either.", "The spin density's absolute value adds up to 0.85 μB per formula unit, and the moments within atomic spheres, without their signs, to 0.10. Before it's relaxed, this state lies 2.3 meV per atom below the one without spin, and 2.2 on a finer k-mesh. Another pattern of the spins is too close in energy to rank, so the pattern is in doubt, and with it the bands near the Fermi level. DFT often gives a metal weak moments that the real one lacks, so this one's may not be real."]}, "run_times": {"relaxation_and_ground_state": ["The learned potential PET-MAD, first guess at the structure, which DFT may not use (16 atoms): 13 s on 4 vCPUs (AMD EPYC).", "r²SCAN single point, 3 runs (16 atoms): from 12 s (75 k-points, light settings) to 28 s (16 k-points, spin-polarised) on 4 vCPUs (AMD EPYC), summing to 55 s.", "r²SCAN single point, 8 runs (spin-polarised, light settings): from 12 s to 67 s (both of those: 16 atoms, 75 k-points) on 16 vCPUs (AMD EPYC), summing to 4.9 min.", "r²SCAN relaxation, 2 runs (16 atoms): 9 s (147 k-points, 2 steps) and 16 s (75 k-points, 6 steps) on 16 vCPUs (AMD EPYC).", "r²SCAN single point, 19 runs: from 31 s (16 atoms, 4×4×4 k-mesh, light settings) to 15 min (32 atoms, 32 k-points, spin-polarised, light settings) on 4 vCPUs (Intel Xeon), summing to 2.0 h.", "r²SCAN single point (32 atoms, 64 k-points, spin-polarised): 4.6 min on 16 vCPUs (Intel Xeon).", "r²SCAN single point (16 atoms, 392 k-points, spin-polarised): 12 min on 4 vCPUs (Intel Xeon).", "r²SCAN relaxation (16 atoms, 128 k-points, spin-polarised, 4 steps): 10 min on 4 vCPUs (Intel Xeon).", "r²SCAN single point with band energies (16 atoms, 128 k-points, bands at 61 k-points, spin-polarised): 8.2 min on 4 vCPUs (Intel Xeon).", "Together these used 13 vCPU-hours."]}}